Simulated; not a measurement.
{"material": "amorphous SiO₂/largely crystalline HfO₂ with an oxide layer of 75% Ti and 25% Mo", "family": "dipole layers between amorphous silica and largely crystalline hafnia", "design": {"dopant": "Ti", "codopant": "Mo", "share": 25}, "added_cations_1e14_per_cm2": {"Mo": 1.81, "Ti": 5.44}, "method": "Learned potentials made this structure. NEP89 quenched the two films, and PET-MAD relaxed them, and then, with every mass set to 25 u, melted the middle of the stack at 5000 K, held it at 3200 K for 4.5 ps, cooled it to 1400 K in 9 ps and then to 100 K, and relaxed it. r²SCAN at 500 eV (PAW, Γ point, dipole correction) then relaxed it for up to 12 steps, towards 0.12 eV/Å. Atoms tagged 0 stayed where the potentials put them, and those tagged 2 moved as one body. The undoped stacks' and crystalline oxides' values were calculated beforehand in the DFT code, with the same PAW files. A threshold shift is the vacuum step of a blank, which is the same stack with a layer of HfO₂, less this stack's.", "check_against_measurements": "This method missed its check: for six elements, differences between mean shifts were 0.32 V off, where 0.25 was allowed and predicting no change gives 0.44. That supports a large change's direction, and not its size. The other quantities are unchecked. No measured shift was compared for Mo. Measured with Ti alone, in other stacks: about +0.25 V for 1 nm of its oxide (Maeng et al., Applied Physics Letters 96, 082905, 2010).", "limits": "There is no silicon channel, gate metal or fixed charge, and the layer was put at the interface by hand. The potentials have no explicit long-range electrostatics. PET-MAD's energies favour large dipoles more than r²SCAN's do, so it probably exaggerates differences between layers. The slab's free faces can set its gap. The melt's height is fixed by an assumed volume for each oxide, which the added thickness mostly repeats.", "note": "This is one small glass. Its step scatters from glass to glass by 0.6 to 1.2 V, depending on the layer, so only the mean of many is a prediction. A state's shares are as the DFT code divides it among the atoms, and another division would give other shares.", "zero_of_the_shifts": "The blank only adds HfO₂ to HfO₂, which should shift nothing, yet its vacuum step lies 0.26 ± 0.05 V from that of the stack with no layer, for an unknown cause. So the zero of these shifts is unsure by about that much, and those from the blank were mostly more negative than the measured ones. This layer's mean shift is negative from the blank and positive from the stack with no layer, so the calculation doesn't show which way it moves a threshold.", "threshold_shift_of_all_cells_V": {"mean": -0.128, "standard_error": 0.061, "cells": 125, "mean_from_the_stack_with_no_layer": 0.131}, "r2SCAN": {"vacuum_step_hafnia_less_silica_eV": -0.171, "slab_gap_eV": 2.143, "highest_filled_state_shares": {"O": 0.95, "Si": 0.0, "Hf": 0.05, "Ti": 0.0, "Mo": 0.0}, "lowest_empty_state_shares": {"O": 0.33, "Si": 0.01, "Hf": 0.0, "Ti": 0.24, "Mo": 0.41}, "threshold_shift_V": -0.597, "largest_force_left_eV_per_angstrom": 0.101, "dopants": {"Mo": {"effective_coordination_number": 4.26, "oxygen_bond_angstrom": 1.814, "share_of_its_oxygens_on_Si": 0.3, "share_of_its_oxygens_on_Hf": 0.5}, "Ti": {"effective_coordination_number": 4.31, "oxygen_bond_angstrom": 1.869, "share_of_its_oxygens_on_Si": 0.22, "share_of_its_oxygens_on_Hf": 0.7}}, "Si_O_Si_bridges": 42, "oxygens_on_one_Si": 11, "O_O_bonds": 0}, "structure_from_the_learned_potentials": {"cell_angstrom": [10.5, 10.5, 30.0], "elements": "O Si Si O O Si Si O O Si O O O O O O Si Si O O O O O Si O O O O O Si O O Si Si Si O O O O O Si O Si O O Si O Si O O O O O O Si Si Si O Si O Si O O O O O Si Si Si O O O O O Hf O O O O O Hf O Hf O Hf O O O O Hf O O O O O Hf O Hf Hf O Hf O O Hf Hf O O O O Hf O O Hf O O Hf Hf O Hf Hf O Hf Hf O O O Hf O O O O Hf O Hf O O Hf Hf O O O O O O O Ti O O Ti O Ti O O O Mo O O Ti O O O Ti Mo O O O O Ti O O", "tags": "10001001011011011111001100001111101001110010110010011001110010110010011122221221212122121122222112222121121211221221121211111121211221122211111111111111111111111111111111", "positions_angstrom": [[1.318, 2.67, 11.212], [0.858, 0.258, 6.822], [0.683, 7.931, 6.475], [0.767, 7.976, 8.105], [7.643, 3.022, 12.946], [5.648, 7.048, 6.729], [1.409, 3.101, 6.888], [1.298, 5.994, 10.271], [6.904, 7.275, 5.677], [4.01, 0.978, 11.671], [2.289, 8.923, 14.507], [8.52, 2.298, 8.35], [4.398, 2.397, 12.403], [5.378, 0.122, 11.68], [2.857, 6.079, 8.194], [3.094, 10.48, 12.555], [1.826, 7.233, 11.214], [7.309, 2.375, 14.37], [1.411, 7.144, 12.699], [1.886, 8.616, 10.369], [10.346, 3.455, 6.629], [1.143, 9.414, 5.941], [0.768, 1.801, 13.797], [9.289, 9.279, 11.384], [4.306, 6.373, 6.073], [8.108, 4.556, 7.128], [7.948, 8.412, 7.762], [8.141, 2.042, 5.877], [10.353, 9.331, 12.538], [7.77, 2.69, 9.702], [8.175, 5.358, 12.013], [8.533, 7.855, 11.392], [4.743, 6.68, 12.12], [8.178, 8.204, 6.141], [6.726, 0.112, 10.829], [1.36, 10.481, 8.345], [1.685, 6.778, 5.947], [3.339, 1.43, 10.233], [6.475, 9.414, 9.764], [4.31, 8.051, 12.867], [8.206, 0.493, 6.43], [6.148, 6.028, 7.877], [8.765, 3.884, 12.164], [6.993, 0.261, 7.525], [2.342, 3.88, 13.328], [3.532, 9.3, 13.624], [1.627, 2.932, 8.475], [8.802, 3.104, 6.954], [9.989, 9.515, 9.923], [5.395, 8.51, 7.458], [6.852, 3.969, 9.38], [8.912, 3.098, 10.757], [3.497, 6.602, 10.895], [9.749, 0.4, 6.945], [2.838, 5.842, 6.6], [2.34, 2.706, 9.953], [7.726, 6.54, 11.031], [6.117, 6.781, 11.284], [6.639, 9.308, 8.194], [1.596, 1.596, 6.254], [1.043, 3.039, 12.796], [2.412, 4.269, 6.315], [8.111, 10.391, 11.601], [6.755, 1.55, 10.134], [9.667, 7.594, 5.951], [8.064, 9.692, 5.436], [2.763, 5.562, 9.706], [0.899, 9.18, 9.196], [7.376, 5.182, 8.446], [8.137, 6.148, 9.499], [10.214, 3.967, 12.853], [3.256, 4.08, 10.019], [4.612, 6.558, 22.753], [4.282, 8.307, 24.564], [3.134, 10.058, 24.138], [7.091, 4.808, 24.518], [9.346, 7.057, 14.595], [9.535, 8.311, 24.561], [7.134, 10.061, 22.558], [0.752, 1.409, 20.83], [0.47, 1.308, 23.031], [3.674, 2.987, 18.971], [5.726, 4.807, 23.039], [8.505, 4.82, 20.804], [3.136, 3.057, 24.135], [1.839, 4.813, 24.514], [8.548, 1.262, 20.751], [7.14, 6.552, 22.556], [6.124, 3.052, 18.978], [4.789, 8.479, 19.298], [4.61, 3.058, 22.745], [4.608, 10.061, 22.753], [9.861, 6.561, 22.748], [1.837, 1.308, 24.504], [9.534, 4.813, 24.564], [2.168, 10.078, 20.415], [9.551, 8.089, 17.176], [8.39, 6.558, 24.141], [5.725, 1.31, 23.043], [9.532, 1.304, 24.559], [8.388, 3.059, 24.146], [6.153, 10.117, 19.261], [1.884, 3.062, 22.552], [10.008, 1.293, 19.207], [7.353, 6.566, 20.477], [7.14, 3.058, 22.56], [3.261, 8.355, 20.744], [9.86, 3.062, 22.756], [3.284, 1.316, 20.748], [2.495, 6.155, 16.968], [9.854, 10.058, 22.743], [7.093, 8.308, 24.51], [2.168, 6.647, 20.347], [1.884, 10.055, 22.551], [1.889, 6.558, 22.551], [7.463, 3.054, 20.499], [9.946, 4.865, 19.344], [4.279, 1.312, 24.564], [0.424, 8.286, 14.156], [3.136, 6.557, 24.139], [5.998, 4.764, 20.892], [2.258, 3.114, 20.465], [4.821, 1.296, 19.313], [5.909, 8.114, 20.938], [0.796, 4.82, 20.904], [0.22, 1.66, 16.878], [0.475, 4.812, 23.037], [1.095, 6.136, 18.657], [1.841, 8.31, 24.508], [8.948, 3.062, 19.021], [0.688, 8.176, 20.744], [8.388, 10.057, 24.14], [7.09, 1.312, 24.519], [9.815, 8.526, 19.109], [8.36, 8.494, 20.602], [4.281, 4.804, 24.558], [0.474, 8.312, 23.033], [5.722, 8.309, 23.039], [3.36, 4.936, 20.419], [3.632, 10.134, 18.933], [2.132, 4.245, 16.414], [8.904, 6.576, 19.102], [8.673, 2.256, 15.194], [0.767, 10.085, 18.964], [6.674, 0.856, 14.406], [7.496, 10.186, 20.494], [4.175, 6.691, 15.787], [5.951, 6.36, 18.947], [0.704, 3.454, 17.045], [1.017, 6.898, 15.871], [4.101, 3.655, 13.627], [5.2, 1.116, 17.052], [7.122, 6.116, 16.241], [6.023, 1.399, 20.961], [5.604, 6.575, 16.927], [4.671, 5.318, 12.98], [5.687, 8.297, 17.346], [4.89, 4.476, 19.266], [9.929, 4.761, 17.072], [4.53, 5.025, 17.526], [8.74, 10.24, 18.889], [10.187, 1.151, 15.161], [5.036, 1.171, 15.34], [5.87, 3.06, 14.869], [3.609, 2.15, 14.99], [3.35, 7.177, 18.534], [4.549, 10.017, 14.724], [9.625, 6.596, 16.26], [0.956, 3.2, 18.854], [10.101, 9.944, 15.112]]}, "structure_after_r2SCAN": {"cell_angstrom": [10.5, 10.5, 30.0], "elements": "O Si Si O O Si Si O O Si O O O O O O Si Si O O O O O Si O O O O O Si O O Si Si Si O O O O O Si O Si O O Si O Si O O O O O O Si Si Si O Si O Si O O O O O Si Si Si O O O O O Hf O O O O O Hf O Hf O Hf O O O O Hf O O O O O Hf O Hf Hf O Hf O O Hf Hf O O O O Hf O O Hf O O Hf Hf O Hf Hf O Hf Hf O O O Hf O O O O Hf O Hf O O Hf Hf O O O O O O O Ti O O Ti O Ti O O O Mo O O Ti O O O Ti Mo O O O O Ti O O", "tags": "10001001011011011111001100001111101001110010110010011001110010110010011122221221212122121122222112222121121211221221121211111121211221122211111111111111111111111111111111", "positions_angstrom": [[1.346, 2.727, 11.197], [0.858, 0.258, 6.822], [0.683, 7.931, 6.475], [0.767, 7.976, 8.105], [7.72, 3.055, 12.922], [5.648, 7.048, 6.729], [1.409, 3.101, 6.888], [1.319, 6.027, 10.298], [6.904, 7.275, 5.677], [4.039, 1.068, 11.663], [2.361, 9.025, 14.516], [8.52, 2.298, 8.35], [4.434, 2.493, 12.373], [5.395, 0.188, 11.681], [2.857, 6.079, 8.194], [3.111, 10.581, 12.544], [1.85, 7.274, 11.237], [7.368, 2.505, 14.381], [1.447, 7.216, 12.724], [1.898, 8.637, 10.359], [10.346, 3.455, 6.629], [1.143, 9.414, 5.941], [0.793, 1.943, 13.781], [9.309, 9.303, 11.385], [4.306, 6.373, 6.073], [8.108, 4.556, 7.128], [7.948, 8.412, 7.762], [8.141, 2.042, 5.877], [10.377, 9.372, 12.529], [7.795, 2.714, 9.71], [8.147, 5.404, 11.998], [8.561, 7.879, 11.358], [4.767, 6.773, 12.123], [8.178, 8.204, 6.141], [6.741, 0.132, 10.832], [1.36, 10.481, 8.345], [1.685, 6.778, 5.947], [3.374, 1.481, 10.213], [6.474, 9.436, 9.762], [4.346, 8.167, 12.834], [8.206, 0.493, 6.43], [6.148, 6.028, 7.877], [8.8, 3.956, 12.136], [6.993, 0.261, 7.525], [2.381, 3.997, 13.267], [3.585, 9.418, 13.622], [1.627, 2.932, 8.475], [8.802, 3.104, 6.954], [9.992, 9.536, 9.913], [5.395, 8.51, 7.458], [6.852, 3.969, 9.38], [8.951, 3.169, 10.726], [3.517, 6.65, 10.9], [9.749, 0.4, 6.945], [2.838, 5.842, 6.6], [2.364, 2.744, 9.941], [7.724, 6.585, 11.01], [6.122, 6.857, 11.247], [6.639, 9.308, 8.194], [1.596, 1.596, 6.254], [1.078, 3.158, 12.764], [2.412, 4.269, 6.315], [8.115, 10.393, 11.608], [6.799, 1.563, 10.133], [9.667, 7.594, 5.951], [8.064, 9.692, 5.436], [2.778, 5.602, 9.722], [0.899, 9.18, 9.196], [7.376, 5.182, 8.446], [8.136, 6.16, 9.483], [10.26, 4.1, 12.785], [3.274, 4.118, 10.002], [4.844, 6.779, 22.74], [4.513, 8.528, 24.551], [3.365, 10.279, 24.125], [7.322, 5.029, 24.504], [9.416, 7.193, 14.649], [9.766, 8.532, 24.548], [7.365, 10.282, 22.545], [0.973, 1.646, 20.814], [0.701, 1.529, 23.018], [3.872, 3.207, 18.971], [5.958, 5.028, 23.026], [8.715, 5.038, 20.791], [3.368, 3.278, 24.122], [2.07, 5.034, 24.501], [8.76, 1.468, 20.75], [7.371, 6.773, 22.543], [6.322, 3.271, 18.951], [4.985, 8.702, 19.284], [4.841, 3.279, 22.732], [4.839, 10.282, 22.74], [10.092, 6.782, 22.735], [2.069, 1.529, 24.491], [9.766, 5.034, 24.551], [2.376, 10.3, 20.407], [9.729, 8.337, 17.165], [8.621, 6.779, 24.128], [5.956, 1.531, 23.03], [9.764, 1.525, 24.546], [8.619, 3.28, 24.133], [6.348, 10.338, 19.24], [2.116, 3.283, 22.538], [10.192, 1.497, 19.22], [7.558, 6.781, 20.458], [7.371, 3.28, 22.547], [3.478, 8.576, 20.741], [10.092, 3.283, 22.743], [3.5, 1.534, 20.747], [2.65, 6.388, 16.949], [10.085, 10.279, 22.73], [7.324, 8.529, 24.497], [2.383, 6.872, 20.34], [2.116, 10.276, 22.538], [2.12, 6.778, 22.538], [7.662, 3.27, 20.48], [10.151, 5.076, 19.34], [4.51, 1.534, 24.55], [0.489, 8.407, 14.192], [3.368, 6.778, 24.126], [6.213, 4.978, 20.869], [2.463, 3.337, 20.457], [5.009, 1.518, 19.313], [6.143, 8.345, 20.907], [1.014, 5.029, 20.885], [0.382, 1.862, 16.831], [0.706, 5.033, 23.024], [1.285, 6.362, 18.651], [2.072, 8.531, 24.495], [9.154, 3.267, 19.019], [0.906, 8.392, 20.727], [8.619, 10.278, 24.127], [7.322, 1.533, 24.506], [10.021, 8.741, 19.109], [8.59, 8.698, 20.597], [4.512, 5.025, 24.545], [0.705, 8.533, 23.02], [5.954, 8.53, 23.026], [3.57, 5.167, 20.398], [3.82, 10.351, 18.922], [2.306, 4.477, 16.364], [9.095, 6.783, 19.066], [8.723, 2.437, 15.229], [0.962, 10.309, 18.965], [6.742, 0.989, 14.467], [7.694, 10.389, 20.478], [4.321, 6.92, 15.765], [6.147, 6.569, 18.927], [0.903, 3.656, 17.022], [1.12, 7.074, 15.877], [4.13, 3.744, 13.625], [5.271, 1.297, 17.045], [7.274, 6.326, 16.236], [6.248, 1.624, 20.938], [5.752, 6.794, 16.913], [4.707, 5.429, 13.001], [5.856, 8.511, 17.331], [5.093, 4.706, 19.254], [10.112, 4.944, 17.084], [4.698, 5.249, 17.507], [8.932, 10.451, 18.874], [10.243, 1.32, 15.178], [5.089, 1.311, 15.338], [5.921, 3.2, 14.818], [3.667, 2.315, 14.964], [3.541, 7.403, 18.515], [4.593, 10.163, 14.699], [9.719, 6.788, 16.332], [1.169, 3.419, 18.822], [10.201, 10.11, 15.093]]}, "run_times": ["melt and quench of 2 cells with the learned potential PET-MAD, 64 runs (170 atoms): 2,052 to 5,872 s each on 4 vCPUs (AMD EPYC, Intel Xeon).", "r²SCAN relaxation, 127 runs (170 atoms): 117 to 719 s each on 16 vCPUs (AMD EPYC, Intel Xeon).", "HSE06 single point, 4 runs (170 atoms): 478 to 1,026 s each on 16 vCPUs (AMD EPYC, Intel Xeon)."]}